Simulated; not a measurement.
{"formula": "Sr2PtAgIn4", "space_group": "Amm2", "property": "plasma frequency and Fermi velocity", "method": {"name": "r²SCAN", "program": "The DFT code and BoltzTraP2 26.3.1", "known_error": "In our tests on 28 metals, its plasma frequencies missed the measured ones by 13% in the median and were mostly too high, most of all in the magnets Fe and FeSn, at 1.7 and 2.6 times the measured."}, "notes": ["BoltzTraP2 interpolated the bands from 3276 irreducible k-points. The sums over the Fermi surface are at 300 K, without spin–orbit coupling. The plasma frequency is Drude's, unscreened. All electrons are taken to have one mean free path λ, which isn't calculated. Correlations that make electrons heavier are left out."], "structure": {"cell": {"a": 7.861, "b": 4.597, "c": 11.215}, "sites": [["Sr", "2a", 0, 0, 0], ["Sr", "2b", 0.5, 0, 0.1278], ["Pt", "2a", 0, 0, 0.2797], ["Ag", "2b", 0.5, 0, 0.8444], ["In", "4c", 0.1907, 0, 0.7125], ["In", "4c", 0.2985, 0, 0.415]], "relaxed_in": "r²SCAN", "starting_structure": "a calculated one from the Open Quantum Materials Database"}, "values": {"plasma_frequency_eV": 4.3, "rms_fermi_velocity_1e5_m_per_s": 6.71, "resistivity_times_mean_free_path_1e-16_ohm_m2": 19.2, "lowest_plasma_frequency_eV": 3.79, "highest_plasma_frequency_eV": 4.58, "resistivity_times_mean_free_path_along_best_axis_1e-16_ohm_m2": 17.7, "resistivity_times_mean_free_path_along_worst_axis_1e-16_ohm_m2": 22.9}, "ground_state": {"method": "r²SCAN", "program": "dft", "energy_above_hull_meV_per_atom": 26, "magnetic_order": "none"}, "notes_on_the_results": {"notes": ["The plasma frequency is 4.58 eV along a, 4.48 along b and 3.79 along c, with a root mean square of 4.30. On their own k-mesh, these sums have 0.40 states per eV and atom at the Fermi level.", "The resistivity times λ is 17.7 × 10⁻¹⁶ Ω m² along b, 17.9 along a and 22.9 along c, with a harmonic mean of 19.2."]}, "run_times": {"this_property": ["r²SCAN single point with band energies (8 atoms, 240 k-points, bands at 75 k-points): 28 s on 4 vCPUs (AMD EPYC).", "r²SCAN single point with band energies, 9 runs (8 atoms, 240 k-points): from 15 s (bands at 172 k-points) to 58 s (bands at 1,638 k-points) on 16 vCPUs (AMD EPYC), summing to 5.0 min.", "BoltzTraP2, band interpolation and Boltzmann transport, 4 runs (8 atoms, 6 bands): from 7 s (75 irreducible k-points) to 12 s (1,145 irreducible k-points) on 4 vCPUs (AMD EPYC), summing to 35 s.", "BoltzTraP2, band interpolation and Boltzmann transport (8 atoms, 6 bands, 3,276 irreducible k-points): 41 s on 32 vCPUs (AMD EPYC).", "Together these used 1.8 vCPU-hours."]}}